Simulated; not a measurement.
{"formula": "CsKNiI4", "space_group": "P2_1/m", "property": "magnetic ordering temperature, exchange couplings and magnons", "method": {"name": "r²SCAN+U+rVV10 (U = 2.4 eV on Ni) fit to collinear orders' energies, with a classical Monte Carlo", "program": "The DFT code and UppASD 6.0.2", "known_error": "On oxides and fluorides with a U it was mostly too low, and came within a quarter of the measured ordering temperature for 7 of 9 in our first test but only 1 of 11 in a second, where it gave 0.1 to 2 times the measured one, and it was far too high for a ferromagnetic iodide."}, "notes": ["The couplings are from the energies of collinear orders, with the relaxed crystal held. 14 runs were made, in cells of up to 28 atoms. The k-meshes have 12 to 24 points.", "The Curie–Weiss temperature is much rougher than an ordering temperature, and can have the wrong sign where couplings compete.", "A coupling's neighbours are the number of such pairs that an atom of its first site has, on average.", "With the same couplings, quantum spins S would have mean-field and Curie–Weiss temperatures (S + 1)/S times as large as these classical ones.", "With a U the couplings and magnons may still be too strong. Classical spins order too low, which can hide that in the temperature.", "The values leave out spin–orbit coupling.", "The remaining notes are on the crystal's structure and ground state.", "In our tests on five chlorides and bromides, the gap in r²SCAN with a U was up to 1.5 eV too narrow.", "With spin–orbit coupling a gap in r²SCAN+U+rVV10 is usually too narrow, so it needn't be nearer the real one than the gap without.", "r²SCAN+U+rVV10 can choose the wrong magnetic order, or give one to a crystal that really has none."], "caution": "Some of these results are doubtful; see the notes after them.", "structure": {"cell": {"a": 7.11, "b": 8.001, "c": 10.509, "beta": 105.25}, "sites": [["Cs", "2e", 0.1998, 0.25, 0.4223], ["K", "2e", 0.654, 0.25, 0.9579], ["Ni", "2e", 0.0992, 0.25, 0.8019], ["I", "2e", 0.1706, 0.25, 0.0559], ["I", "2e", 0.7618, 0.25, 0.6339], ["I", "4f", 0.2871, -0.0053, 0.7476]], "relaxed_in": "r²SCAN+U+rVV10 (U = 2.4 eV on Ni)", "starting_structure": "a calculated one from the Alexandria database"}, "values": {"neel_temperature_K": null, "mean_field_temperature_K": 27, "curie_weiss_temperature_K": -26, "model_keeps_the_order": true, "magnon_bandwidth_meV": 6.9, "fastest_magnon_speed_km_per_s": 7.8, "mean_spins_with_what_they_induce_μB": {"Ni": 2.0}, "chief_couplings": [{"pair": "Ni–Ni", "distance_Å": 6.2, "neighbours": 2, "spins": "half opposed", "J_meV": 0.05}, {"pair": "Ni–Ni", "distance_Å": 7.11, "neighbours": 2, "spins": "opposed", "J_meV": -0.03}, {"pair": "Ni–Ni", "distance_Å": 7.31, "neighbours": 4, "spins": "half opposed", "J_meV": -0.02}, {"pair": "Ni–Ni", "distance_Å": 8.0, "neighbours": 2, "spins": "opposed", "J_meV": -3.4}]}, "ground_state": {"method": "r²SCAN+U+rVV10", "program": "dft", "energy_above_hull_meV_per_atom": 30, "magnetic_order": "antiferromagnetic"}, "notes_on_the_results": {"notes": ["They are fitted to E = −Σ J e·e over pairs of unit vectors, so a positive J favours parallel spins. There are 5 couplings, out to 8.0 Å, which take in those of longer bonds. The fit misses the energies by 0.02 meV per spin, where those energies span 6.9 meV per spin.", "All of one atom's couplings add up to: Ni +6.85 meV. In such a sum each counts as positive where it favours this order. In the model, parallel spins lie 6.8 meV per spin above this order, with the structure held.", "In the model this order is stable against every small turn, so no spiral, canting or other order lies lower.", "In a classical Monte Carlo (UppASD) it orders at 2.5 K, against 27 K in mean field. Its couplings of over a twentieth of the strongest join the spins only into chains. The Monte Carlo's figure then rests on what little holds the order together, and on the shape of the sample that was simulated, so it isn't given as a value. Whether and where the real crystal orders would also depend on quantum fluctuations and on the anisotropy, which is left out.", "The magnons are from linear spin-wave theory without anisotropy. The long waves' speed in the slowest direction couldn't be settled.", "The remaining notes are on the crystal's structure and ground state.", "The ground state's band edges weren't searched for again with spin–orbit coupling, so its gap with that may be too wide."]}, "run_times": {"this_property": ["r²SCAN+U+rVV10 single point, 14 runs (spin-polarised): from 7 s (14 atoms, 24 k-points) to 14 s (28 atoms, 12 k-points) on 16 vCPUs (AMD EPYC), summing to 2.7 min.", "UppASD, classical Heisenberg Monte Carlo temperature scan with the model's ground state and spin waves (4 spins and 20 couplings per cell, supercells of some thousands of spins): 26 s on 16 vCPUs (AMD EPYC).", "Together these used 50 vCPU-minutes."]}}